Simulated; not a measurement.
{"formula": "Na2Li2CeO4", "space_group": "C2/m", "property": "effective masses", "method": {"name": "r²SCAN without spin–orbit coupling or phonons, as the bare bands' conductivity masses, averaged over each edge's carriers at 300 K", "program": "The DFT code and BoltzTraP2 26.3.1"}, "notes": ["A carrier's mass is the harmonic mean over directions.", "The distance to the next band is the least at one k-point, among the states within 0.1 eV of the edge.", "Values are capped at 50 mₑ. A heavier mass is only rough, and the interpolation's noise can make it far too light.", "Coordinates of k are in the reciprocal axes of the conventional cell.", "The remaining notes are on the crystal's structure and ground state.", "The gap in r²SCAN is typically 20 to 30% too narrow, by our tests."], "caution": "Some of these results are doubtful; see the notes after them.", "values": {"electron_mass_mₑ": 22, "electron_masses_by_direction_mₑ": {"along b": 7.7, "at 2° from a": "over 50", "at 2° from the normal to the ab plane": "over 50"}, "electron_density_of_states_mass_mₑ": 20, "effective_density_of_conduction_states_at_300_K_per_cm3": 2.3e+21, "conduction_bottom_at": "zone-boundary point k = (1, 0, −0.5)", "distance_to_the_next_conduction_band_eV": 0.19, "hole_mass_mₑ": 4.3, "hole_masses_by_direction_mₑ": {"at 20° from the normal to the ab plane": 1.8, "at 20° from a": 9.5, "along b": 21}, "hole_density_of_states_mass_mₑ": 7.0, "effective_density_of_valence_states_at_300_K_per_cm3": 4.6e+20, "valence_top_at": "Γ", "distance_to_the_next_valence_band_eV": 0.27}, "structure": {"cell": {"a": 11.069, "b": 3.438, "c": 7.977, "beta": 127.68}, "sites": [["Na", "4i", 0.1732, 0, 0.7785], ["Li", "4i", 0.3431, 0, 0.6148], ["Ce", "2a", 0, 0, 0], ["O", "4i", 0.2218, 0, 0.3143], ["O", "4i", 0.4362, 0, 0.1234]], "relaxed_in": "r²SCAN", "starting_structure": "a calculated one from the Alexandria database"}, "ground_state": {"method": "r²SCAN", "program": "dft", "energy_above_hull_meV_per_atom": 36, "magnetic_order": "none"}, "notes_on_the_results": {"notes": ["Electrons, whose edge lies at the zone-boundary point k = (1, 0, −0.5): 7.73 mₑ along b, 120 at 2° from a and 2400 at 2° from the normal to the ab plane, with a harmonic mean of 21.7. Their density-of-states mass, with all bands and valleys, is 20.3 mₑ. At the edge's own wavevector, the next band lies 0.25 eV higher. Among the states within 0.1 eV of the edge, that vertical distance falls to about 0.19 eV.", "The conduction band may be cerium's 4f, which r²SCAN misplaces."], "on_the_method": {"known_error": "We have no test on bands as narrow as its electrons' and holes', whose masses depend strongly on the functional, and whose real carriers often hop as small polarons."}}, "run_times": {"this_property": ["r²SCAN single point with band energies, 2 runs (9 atoms, 81 k-points): 13 s (bands at 128 k-points) and 25 s (bands at 182 k-points) on 4 vCPUs (Intel Xeon).", "r²SCAN single point with band energies, 3 runs (9 atoms, 81 k-points): from 5 s (bands at 299 k-points) to 10 s (bands at 320 k-points) on 16 vCPUs, summing to 22 s.", "BoltzTraP2, band interpolation and Boltzmann transport (9 atoms, 7 bands, 569 irreducible k-points): 11 s on 4 vCPUs (AMD EPYC).", "Together these used 9.1 vCPU-minutes."]}}